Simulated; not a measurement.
{"subject": "Diffusion of Mg along the Σ5 (001) twist boundary of Rh (fcc)", "series": ["Solutes and the host's own atoms diffusing along the Σ5 (001) twist boundary of Rh (fcc), in which the moving element changes", "Diffusion of Mg along grain boundaries of Rh (fcc), in which the boundary changes", "Diffusion of Mg along the Σ5 (001) twist boundary of metals, in which the host changes"], "method": "Plane-wave PAW r²SCAN, at a cutoff of 450 eV, with no spin–orbit coupling, zero-point energy, tunnelling or entropy. The periodic cell has 150 sites and one defect, 8.5 Å from its images. Its size is fixed, as are the atoms at its second boundary, 13.6 Å away on one side and 15.4 Å on the other side. The perfect crystal's cell has 108 sites, and meshes that are about as dense. A learned potential proposed the defect's forms and the hops between them, some of several atoms at once, within about 4.5 Å of the boundary. An optimiser of ours then relaxed on r²SCAN's forces the forms that might be lowest, and the forms and saddles of the lowest routes, aiming at 0.03 eV/Å, on 5 k-points and with a Gaussian smearing of 0.25 eV. Those runs had no spin. It passed by those of the host's hops that the potential, corrected by the case's DFT results, put about 0.3 eV or more under their route's top. Hops in which atoms pass from site to site in a ring round the cell were left out. Each relaxed hop was traced from end to end, in steps that move no atom by more than about 1 Å, so a short one may have no points but its ends and its top. No frequencies were calculated. Each energy is a single point on 27 k-points, with a search for lower electronic states, extrapolated from a smearing of 0.15 eV. There the program solves a few k-points and interpolates to the rest, and the search's trials take a coarser mesh. The other methods are such single points on r²SCAN's deciding structures, on 27 k-points, scaled to their own volume of Rh: PBEsol (360 eV, lengths × 0.9943) and RPBE (360 eV, lengths × 1.0142). Lengths, charges and moments are r²SCAN's. A route is a chain of hops that carries Mg on without end, at least partly along the named direction, and its migration barrier is its highest point over that defect's lowest form. A guest and its vacancy or extra atom travel together, within about half the cell's width, so routes on which they part are left out. Each activation energy counts from the lowest state in its own cell, so where the boundary binds the mover it can have a higher one than the crystal and still carry more. An activation energy adds the cost of forming that defect from the lowest state of Mg in the same cell, with the host's atoms taken from or given to the perfect crystal.", "known_errors": "In random cases without a gap, a second search, twice as hard and on another potential, changed the easiest direction's value by 0.03 eV on average (2% of the mean value), and by over 0.1 eV in 4 of 32, and the other direction's by 0.02 eV on average (1% of the mean value), and by over 0.1 eV in 3 of 32. In tests, mostly of metals' grain boundaries, a new search in a cell of about twice the area changed the easiest direction's value by 0.15 eV on average (8% of the mean value), and by over 0.1 eV in 7 of 12, and the other direction's by 0.13 eV on average (6% of the mean value), and by over 0.1 eV in 3 of 11. One ordered boundary or interface at 0 K isn't a real one, which is more disordered and has many routes.", "lab_check": "This sort missed its lab check, of activation energies in metals. Differences between guests in one metal were off by 0.41 eV, or 148% of their measured size. Differences between metals' self-diffusion were off by 0.50 eV, or 54% of their measured size. Most guests' measurements are of the triple product, which includes segregation, and were compared with the route's top over the guest in the perfect crystal. The median of three of our higher-energy boundaries stood for a polycrystal. Each was taken in its easiest direction, though a real polycrystal needs the harder ones too.", "clean_boundary": {"method": "r²SCAN", "crystal": "fcc", "sigma": 5, "disorientation_deg": 36.87, "energy_J_m2": 1.203, "excess_volume_A": 0.25, "work_of_separation_J_m2": 4.09, "roomiest_hole_radius_A": 2.0, "roomiest_hole_radius_in_the_bulk_A": 1.9, "repeat_in_coincidence_cells": 1, "found_by": "A search of 1,241 trials on interatomic potentials, ranked by the learned PET-MAD, varied the grains' slide, the boundary's number of atoms and its repeat, at the crystal's composition. r²SCAN relaxed the lowest candidates, and this is the lowest of those that ended soundly, or the simplest that ties with it. Another form lies within 3% of its energy."}, "in_the_perfect_crystal": [{"defect": "Mg on a site", "searched": {"PET-MAD": {"starts": 5, "forms": 1}, "r²SCAN": {"forms": 1}}, "forms": [{"form": "A", "Mg": {"neighbours_A": {"Rh": [2.7, 2.7, 2.7, 2.7, 2.7, 2.7, 2.7, 2.7, 2.7, 2.7, 2.7, 2.7]}, "next_atom_beyond_those_A": 3.78, "Voronoi_volume_A3": 14.0, "from_the_nearest_Rh_site_A": 0.0, "Bader_charge_e": 1.62}, "over_the_lowest_form_eV": {"r²SCAN": 0.0}}], "lowest_form_over_the_lowest_state_of_Mg_here_eV": {"r²SCAN": 0.0, "PBEsol": 0.0, "RPBE": 0.0}}, {"defect": "Mg in place of Rh, with one Rh vacancy", "searched": {"PET-MAD": {"starts": 20, "forms": 7, "paths": 19}, "r²SCAN": {"forms": 6, "paths": 2, "further_tops_looked_at": 5}}, "forms": [{"form": "A", "Mg": {"neighbours_A": {"Rh": [2.69, 2.69, 2.69, 2.69, 2.71, 2.71, 2.72, 2.72, 2.72, 2.72, 2.73, 2.76]}, "next_atom_beyond_those_A": 3.75, "Voronoi_volume_A3": 14.1, "from_the_nearest_Rh_site_A": 0.04, "Bader_charge_e": 1.62}, "emptiest_Rh_site_before_it_was_emptied": {"neighbours_A": {"Rh": [2.69, 2.69, 2.69, 2.69, 2.69, 2.69, 2.69, 2.69, 2.69, 2.69, 2.69, 2.69]}, "next_atom_beyond_those_A": 3.8, "Voronoi_volume_A3": 13.7}, "nearest_atom_to_that_site_now_A": 2.61, "Mg_to_that_A": 5.33, "over_the_lowest_form_eV": {"r²SCAN": 0.0}}, {"form": "B", "Mg": {"neighbours_A": {"Rh": [2.66, 2.66, 2.66, 2.66, 2.69, 2.69, 2.76, 2.76, 2.76, 2.76, 2.82]}, "next_atom_beyond_those_A": 3.65, "Voronoi_volume_A3": 15.4, "from_the_nearest_Rh_site_A": 0.14, "Bader_charge_e": 1.61}, "emptiest_Rh_site_before_it_was_emptied": {"neighbours_A": {"Rh": [2.69, 2.69, 2.69, 2.69, 2.69, 2.69, 2.69, 2.69, 2.69, 2.69, 2.69, 2.69]}, "next_atom_beyond_those_A": 3.8, "Voronoi_volume_A3": 13.7}, "nearest_atom_to_that_site_now_A": 2.55, "Mg_to_that_A": 2.55, "over_the_lowest_form_eV": {"r²SCAN": 0.04}}, {"form": "C", "Mg": {"neighbours_A": {"Rh": [2.7, 2.7, 2.7, 2.7, 2.7, 2.7, 2.7, 2.7, 2.7, 2.7, 2.71, 2.71]}, "next_atom_beyond_those_A": 3.78, "Voronoi_volume_A3": 14.0, "from_the_nearest_Rh_site_A": 0.0, "Bader_charge_e": 1.62}, "emptiest_Rh_site_before_it_was_emptied": {"neighbours_A": {"Rh": [2.69, 2.69, 2.69, 2.69, 2.69, 2.69, 2.69, 2.69, 2.69, 2.69, 2.69, 2.69]}, "next_atom_beyond_those_A": 3.8, "Voronoi_volume_A3": 13.7}, "nearest_atom_to_that_site_now_A": 2.64, "Mg_to_that_A": 6.58, "over_the_lowest_form_eV": {"r²SCAN": 0.08}}, {"form": "D", "Mg": {"neighbours_A": {"Rh": [2.69, 2.69, 2.7, 2.7, 2.7, 2.71, 2.71, 2.71, 2.71, 2.71, 2.72, 2.72]}, "next_atom_beyond_those_A": 3.78, "Voronoi_volume_A3": 14.0, "from_the_nearest_Rh_site_A": 0.01, "Bader_charge_e": 1.61}, "emptiest_Rh_site_before_it_was_emptied": {"neighbours_A": {"Rh": [2.69, 2.69, 2.69, 2.69, 2.69, 2.69, 2.69, 2.69, 2.69, 2.69, 2.69, 2.69]}, "next_atom_beyond_those_A": 3.8, "Voronoi_volume_A3": 13.7}, "nearest_atom_to_that_site_now_A": 2.63, "Mg_to_that_A": 4.65, "over_the_lowest_form_eV": {"r²SCAN": 0.08}}], "lowest_form_over_the_lowest_state_of_Mg_here_eV": {"r²SCAN": 1.74, "PBEsol": 1.97, "RPBE": 1.64}, "main_hops": [{"hop": 1, "between_forms": ["B", "B"], "atoms_that_move_A": [["Mg", 2.4]], "Mg_at_the_top": {"neighbours_A": {"Rh": [2.46, 2.46, 2.46, 2.47]}, "next_atom_beyond_those_A": 2.95, "Voronoi_volume_A3": 17.4, "Bader_charge_e": 1.6}, "top_over_its_two_ends_eV": {"r²SCAN": [0.67, 0.67]}, "top_over_the_lowest_form_eV": {"r²SCAN": 0.71}}, {"hop": 2, "between_forms": ["B", "D"], "atoms_that_move_A": [["Rh", 2.59]], "Rh_at_the_top": {"neighbours_A": {"Rh": [2.46, 2.46, 2.47, 2.47, 2.87, 2.91, 2.93, 2.93]}, "next_atom_beyond_those_A": 3.41, "Voronoi_volume_A3": 17.2, "Bader_charge_e": 0.05}, "top_over_its_two_ends_eV": {"r²SCAN": [1.81, 1.77]}, "top_over_the_lowest_form_eV": {"r²SCAN": 1.85}}], "lowest_route_in_any_direction": {"hops_in_a_repeat": 7, "repeat_A": 2.69, "highest_hop": 2, "migration_barrier_eV": {"r²SCAN": 1.85, "PBEsol": 1.95, "RPBE": 1.68}}}, {"defect": "Mg as an interstitial, or on a site beside an interstitial Rh atom", "not_calculated": "The learned potential put this defect's forms, and any routes that it found, over 1 eV above another's."}], "at_the_boundary": [{"defect": "Mg on a site", "searched": {"PET-MAD": {"starts": 36, "forms": 20}, "r²SCAN": {"forms": 5}}, "forms": [{"form": "A", "Mg": {"height_A": 0.9, "neighbours_A": {"Rh": [2.77, 2.77, 2.77, 2.77, 2.79, 2.79, 2.79, 2.8, 2.8, 2.8, 2.8, 2.8]}, "next_atom_beyond_those_A": 3.76, "Voronoi_volume_A3": 15.7, "from_the_nearest_Rh_site_A": 0.0, "Bader_charge_e": 1.61}, "over_the_lowest_form_eV": {"r²SCAN": 0.0}}], "lowest_form_over_the_lowest_state_of_Mg_here_eV": {"r²SCAN": 0.0, "PBEsol": 0.0, "RPBE": 0.0}}, {"defect": "Mg in place of Rh, with one Rh vacancy", "searched": {"PET-MAD": {"starts": 292, "forms": 389, "paths": 986}, "r²SCAN": {"forms": 50, "paths": 37, "further_tops_looked_at": 21}}, "forms": [{"form": "A", "Mg": {"height_A": 0.23, "neighbours_A": {"Rh": [2.66, 2.66, 2.76, 2.88, 2.9, 3.03, 3.11, 3.12, 3.23]}, "next_atom_beyond_those_A": 3.33, "Voronoi_volume_A3": 19.3, "from_the_nearest_Rh_site_A": 0.98, "Bader_charge_e": 1.6}, "emptiest_Rh_site_before_it_was_emptied": {"height_A": 1.15, "neighbours_A": {"Rh": [2.46, 2.63, 2.64, 2.64, 2.64, 2.66, 2.66, 2.7, 2.72, 2.78]}, "next_atom_beyond_those_A": 3.42, "Voronoi_volume_A3": 14.5}, "nearest_atom_to_that_site_now_A": 1.48, "Mg_to_that_A": 1.48, "over_the_lowest_form_eV": {"r²SCAN": 0.0}}, {"form": "B", "Mg": {"height_A": 0.84, "neighbours_A": {"Rh": [2.53, 2.57, 2.63, 2.67, 2.72, 2.82, 2.88, 2.91, 2.95, 3.15]}, "next_atom_beyond_those_A": 3.46, "Voronoi_volume_A3": 17.0, "from_the_nearest_Rh_site_A": 1.15, "Bader_charge_e": 1.6}, "emptiest_Rh_site_before_it_was_emptied": {"height_A": 1.15, "neighbours_A": {"Rh": [2.46, 2.63, 2.64, 2.64, 2.65, 2.66, 2.66, 2.7, 2.72, 2.78]}, "next_atom_beyond_those_A": 3.43, "Voronoi_volume_A3": 14.5}, "nearest_atom_to_that_site_now_A": 1.62, "Mg_to_that_A": 1.62, "over_the_lowest_form_eV": {"r²SCAN": 0.27}}, {"form": "C", "Mg": {"height_A": 1.04, "neighbours_A": {"Rh": [2.54, 2.61, 2.64, 2.69, 2.72, 2.81, 2.85, 2.92, 2.94, 3.2]}, "next_atom_beyond_those_A": 3.39, "Voronoi_volume_A3": 17.0, "from_the_nearest_Rh_site_A": 0.27, "Bader_charge_e": 1.6}, "emptiest_Rh_site_before_it_was_emptied": {"height_A": 1.14, "neighbours_A": {"Rh": [2.47, 2.63, 2.64, 2.64, 2.65, 2.66, 2.66, 2.7, 2.73, 2.77]}, "next_atom_beyond_those_A": 3.42, "Voronoi_volume_A3": 14.5}, "nearest_atom_to_that_site_now_A": 1.55, "Mg_to_that_A": 2.54, "host_atoms_well_off_their_sites": 2, "over_the_lowest_form_eV": {"r²SCAN": 0.28}}, {"form": "D", "Mg": {"height_A": 1.04, "neighbours_A": {"Rh": [2.54, 2.61, 2.64, 2.69, 2.71, 2.81, 2.85, 2.91, 2.94, 3.19]}, "next_atom_beyond_those_A": 3.4, "Voronoi_volume_A3": 17.0, "from_the_nearest_Rh_site_A": 0.27, "Bader_charge_e": 1.6}, "emptiest_Rh_site_before_it_was_emptied": {"height_A": 1.15, "neighbours_A": {"Rh": [2.46, 2.63, 2.64, 2.64, 2.65, 2.66, 2.66, 2.7, 2.73, 2.78]}, "next_atom_beyond_those_A": 3.42, "Voronoi_volume_A3": 14.5}, "nearest_atom_to_that_site_now_A": 1.56, "Mg_to_that_A": 2.53, "host_atoms_well_off_their_sites": 2, "over_the_lowest_form_eV": {"r²SCAN": 0.31}}, {"form": "E", "Mg": {"height_A": 1.0, "neighbours_A": {"Rh": [2.49, 2.58, 2.66, 2.69, 2.8, 2.83, 2.86, 2.87, 2.96, 3.0]}, "next_atom_beyond_those_A": 3.31, "Voronoi_volume_A3": 16.5, "from_the_nearest_Rh_site_A": 0.48, "Bader_charge_e": 1.6}, "emptiest_Rh_site_before_it_was_emptied": {"height_A": 1.15, "neighbours_A": {"Rh": [2.46, 2.63, 2.64, 2.64, 2.65, 2.66, 2.66, 2.7, 2.73, 2.78]}, "next_atom_beyond_those_A": 3.42, "Voronoi_volume_A3": 14.5}, "nearest_atom_to_that_site_now_A": 1.56, "Mg_to_that_A": 2.32, "host_atoms_well_off_their_sites": 1, "over_the_lowest_form_eV": {"r²SCAN": 0.51}}, {"form": "F", "Mg": {"height_A": 1.1, "neighbours_A": {"Rh": [2.52, 2.64, 2.65, 2.66, 2.67, 2.69, 2.71, 2.75, 2.78, 2.78, 2.8]}, "next_atom_beyond_those_A": 3.71, "Voronoi_volume_A3": 14.4, "from_the_nearest_Rh_site_A": 0.12, "Bader_charge_e": 1.6}, "emptiest_Rh_site_before_it_was_emptied": {"height_A": 1.15, "neighbours_A": {"Rh": [2.46, 2.63, 2.64, 2.64, 2.65, 2.66, 2.66, 2.7, 2.73, 2.78]}, "next_atom_beyond_those_A": 3.42, "Voronoi_volume_A3": 14.5}, "nearest_atom_to_that_site_now_A": 1.6, "Mg_to_that_A": 3.71, "host_atoms_well_off_their_sites": 1, "over_the_lowest_form_eV": {"r²SCAN": 0.71}}, {"form": "G", "Mg": {"height_A": 1.08, "neighbours_A": {"Rh": [2.5, 2.64, 2.65, 2.65, 2.67, 2.7, 2.7, 2.7, 2.73, 2.78]}, "next_atom_beyond_those_A": 3.7, "Voronoi_volume_A3": 14.9, "from_the_nearest_Rh_site_A": 0.19, "Bader_charge_e": 1.59}, "emptiest_Rh_site_before_it_was_emptied": {"height_A": 1.15, "neighbours_A": {"Rh": [2.46, 2.63, 2.64, 2.64, 2.65, 2.66, 2.66, 2.7, 2.73, 2.78]}, "next_atom_beyond_those_A": 3.42, "Voronoi_volume_A3": 14.5}, "nearest_atom_to_that_site_now_A": 1.56, "Mg_to_that_A": 3.48, "host_atoms_well_off_their_sites": 1, "over_the_lowest_form_eV": {"r²SCAN": 0.72}}, {"form": "H", "Mg": {"height_A": 1.08, "neighbours_A": {"Rh": [2.49, 2.64, 2.65, 2.66, 2.68, 2.7, 2.7, 2.7, 2.72, 2.78]}, "next_atom_beyond_those_A": 3.71, "Voronoi_volume_A3": 14.9, "from_the_nearest_Rh_site_A": 0.19, "Bader_charge_e": 1.59}, "emptiest_Rh_site_before_it_was_emptied": {"height_A": 1.15, "neighbours_A": {"Rh": [2.47, 2.63, 2.64, 2.64, 2.65, 2.66, 2.66, 2.7, 2.72, 2.77]}, "next_atom_beyond_those_A": 3.42, "Voronoi_volume_A3": 14.5}, "nearest_atom_to_that_site_now_A": 1.55, "Mg_to_that_A": 3.48, "host_atoms_well_off_their_sites": 1, "over_the_lowest_form_eV": {"r²SCAN": 0.73}}, {"form": "I", "Mg": {"height_A": 0.95, "neighbours_A": {"Rh": [2.49, 2.5, 2.62, 2.63, 2.72, 2.78, 2.98, 3.01, 3.03, 3.08]}, "next_atom_beyond_those_A": 3.32, "Voronoi_volume_A3": 16.1, "from_the_nearest_Rh_site_A": 0.86, "Bader_charge_e": 1.6}, "emptiest_Rh_site_before_it_was_emptied": {"height_A": 1.15, "neighbours_A": {"Rh": [2.46, 2.63, 2.64, 2.64, 2.65, 2.66, 2.66, 2.7, 2.72, 2.78]}, "next_atom_beyond_those_A": 3.43, "Voronoi_volume_A3": 14.5}, "nearest_atom_to_that_site_now_A": 1.52, "Mg_to_that_A": 1.92, "host_atoms_well_off_their_sites": 3, "over_the_lowest_form_eV": {"r²SCAN": 0.77}}], "lowest_form_over_the_lowest_state_of_Mg_here_eV": {"r²SCAN": 0.96, "PBEsol": 0.97, "RPBE": 0.84}, "main_hops": [{"hop": 1, "between_forms": ["B", "F"], "atoms_that_move_A": [["Rh", 1.97], ["Rh", 1.13], ["Mg", 1.03]], "Mg_at_the_top": {"height_A": 1.02, "neighbours_A": {"Rh": [2.51, 2.59, 2.63, 2.73, 2.73, 2.74, 2.83, 2.83, 2.85, 3.0, 3.04]}, "next_atom_beyond_those_A": 3.5, "Voronoi_volume_A3": 15.5, "Bader_charge_e": 1.6}, "top_over_its_two_ends_eV": {"r²SCAN": [0.57, 0.14]}, "top_over_the_lowest_form_eV": {"r²SCAN": 0.85}}, {"hop": 2, "between_forms": ["I", "E"], "atoms_that_move_A": [["Mg", 1.57], ["Rh", 1.29], ["Rh", 0.9]], "Mg_at_the_top": {"height_A": 0.95, "neighbours_A": {"Rh": [2.5, 2.51, 2.52, 2.53]}, "next_atom_beyond_those_A": 2.95, "Voronoi_volume_A3": 16.6, "Bader_charge_e": 1.6}, "top_over_its_two_ends_eV": {"r²SCAN": [0.12, 0.38]}, "top_over_the_lowest_form_eV": {"r²SCAN": 0.89}}, {"hop": 3, "between_forms": ["one that isn't listed", "G"], "atoms_that_move_A": [["Rh", 1.41], ["Rh", 1.0]], "Rh_at_the_top": {"height_A": 0.97, "neighbours_A": {"Rh": [2.5, 2.5, 2.55, 2.59, 2.68, 2.75, 2.79, 3.05, 3.11]}, "next_atom_beyond_those_A": 3.14, "Voronoi_volume_A3": 15.9, "Bader_charge_e": -0.01}, "top_over_the_lowest_form_eV": {"r²SCAN": 1.0}}, {"hop": 4, "between_forms": ["one that isn't listed", "one that isn't listed"], "atoms_that_move_A": [["Rh", 2.17], ["Rh", 1.15], ["Mg", 0.81]], "Mg_at_the_top": {"height_A": 1.0, "neighbours_A": {"Rh": [2.55, 2.62, 2.66, 2.71, 2.81, 2.86, 2.92, 2.95, 3.0, 3.14, 3.16]}, "next_atom_beyond_those_A": 3.28, "Voronoi_volume_A3": 16.7, "Bader_charge_e": 1.61}, "top_over_the_lowest_form_eV": {"r²SCAN": 1.0}}, {"hop": 5, "between_forms": ["one that isn't listed", "D"], "atoms_that_move_A": [["Rh", 2.13], ["Rh", 1.5], ["Mg", 0.82]], "Mg_at_the_top": {"height_A": 1.0, "neighbours_A": {"Rh": [2.54, 2.62, 2.66, 2.71, 2.82, 2.86, 2.93, 2.96, 3.01, 3.12, 3.13]}, "next_atom_beyond_those_A": 3.27, "Voronoi_volume_A3": 16.6, "Bader_charge_e": 1.61}, "top_over_the_lowest_form_eV": {"r²SCAN": 1.02}}, {"hop": 6, "between_forms": ["one that isn't listed", "H"], "atoms_that_move_A": [["Rh", 1.38]], "Rh_at_the_top": {"height_A": 0.97, "neighbours_A": {"Rh": [2.5, 2.5, 2.55, 2.59, 2.68, 2.75, 2.8, 3.07]}, "next_atom_beyond_those_A": 3.12, "Voronoi_volume_A3": 15.9, "Bader_charge_e": -0.01}, "top_over_the_lowest_form_eV": {"r²SCAN": 1.02}}, {"hop": 7, "between_forms": ["one that isn't listed", "one that isn't listed"], "atoms_that_move_A": [["Rh", 1.57], ["Rh", 1.17], ["Rh", 0.96]], "Rh_at_the_top": {"height_A": 0.95, "neighbours_A": {"Rh": [2.5, 2.51, 2.56, 2.61, 2.67, 2.72, 2.79, 3.03, 3.09]}, "next_atom_beyond_those_A": 3.16, "Voronoi_volume_A3": 15.8, "Bader_charge_e": 0.03}, "top_over_the_lowest_form_eV": {"r²SCAN": 1.05}}, {"hop": 8, "between_forms": ["H", "D"], "atoms_that_move_A": [["Rh", 2.02], ["Rh", 1.59], ["Rh", 1.34], ["Rh", 0.91]], "Rh_at_the_top": {"height_A": 0.77, "neighbours_A": {"Rh": [2.64, 2.64, 2.69, 2.71, 2.77, 2.84, 2.85, 2.88, 2.96, 2.99, 3.02], "Mg": [2.73]}, "next_atom_beyond_those_A": 3.74, "Voronoi_volume_A3": 15.9, "Bader_charge_e": -0.14}, "top_over_its_two_ends_eV": {"r²SCAN": [0.33, 0.76]}, "top_over_the_lowest_form_eV": {"r²SCAN": 1.06}}, {"hop": 9, "between_forms": ["G", "C"], "atoms_that_move_A": [["Rh", 2.02], ["Rh", 1.59], ["Rh", 1.35], ["Rh", 0.91]], "Rh_at_the_top": {"height_A": 0.78, "neighbours_A": {"Rh": [2.64, 2.65, 2.69, 2.7, 2.77, 2.83, 2.83, 2.88, 2.97, 2.98, 3.05], "Mg": [2.73]}, "next_atom_beyond_those_A": 3.74, "Voronoi_volume_A3": 15.9, "Bader_charge_e": -0.14}, "top_over_its_two_ends_eV": {"r²SCAN": [0.34, 0.78]}, "top_over_the_lowest_form_eV": {"r²SCAN": 1.06}}, {"hop": 10, "between_forms": ["one that isn't listed", "one that isn't listed"], "atoms_that_move_A": [["Rh", 1.59], ["Rh", 1.18], ["Rh", 0.99]], "Rh_at_the_top": {"height_A": 0.95, "neighbours_A": {"Rh": [2.5, 2.51, 2.56, 2.6, 2.67, 2.72, 2.78, 3.05, 3.09]}, "next_atom_beyond_those_A": 3.17, "Voronoi_volume_A3": 15.8, "Bader_charge_e": 0.03}, "top_over_the_lowest_form_eV": {"r²SCAN": 1.07}}], "lowest_route_along_[310]": {"highest_hop": 9, "migration_barrier_eV": {"r²SCAN": 1.06, "PBEsol": 1.16, "RPBE": 1.01}}, "lowest_route_along_[-130]": {"highest_hop": 10, "migration_barrier_eV": {"r²SCAN": 1.07, "PBEsol": 1.17, "RPBE": 1.01}}}, {"defect": "Mg as an interstitial, or on a site beside an interstitial Rh atom", "searched": {"PET-MAD": {"starts": 260, "forms": 240, "paths": 1219}, "r²SCAN": {"forms": 51, "paths": 34, "further_tops_looked_at": 13}}, "forms": [{"form": "A", "Mg": {"height_A": 0.95, "neighbours_A": {"Rh": [2.78, 2.78, 2.78, 2.78, 2.81, 2.81, 2.81, 2.81, 2.84, 2.84, 2.84, 2.85]}, "next_atom_beyond_those_A": 3.68, "Voronoi_volume_A3": 16.3, "from_the_nearest_Rh_site_A": 0.06, "Bader_charge_e": 1.62}, "Rh_atom_farthest_off_a_site": {"height_A": 0.67, "neighbours_A": {"Rh": [2.52, 2.58, 2.58, 2.64, 2.65, 2.67, 2.68, 2.68, 2.7, 2.83], "Mg": [2.78]}, "next_atom_beyond_those_A": 3.61, "Voronoi_volume_A3": 14.0, "from_the_nearest_Rh_site_A": 1.22}, "Mg_to_that_A": 2.78, "host_atoms_well_off_their_sites": 6, "over_the_lowest_form_eV": {"r²SCAN": 0.0}}, {"form": "B", "Mg": {"height_A": 2.8, "neighbours_A": {"Rh": [2.76, 2.76, 2.76, 2.76, 2.82, 2.82, 2.82, 2.82, 2.83, 2.83, 2.83, 2.83]}, "next_atom_beyond_those_A": 3.73, "Voronoi_volume_A3": 15.9, "from_the_nearest_Rh_site_A": 0.2, "Bader_charge_e": 1.62}, "Rh_atom_farthest_off_a_site": {"height_A": 0.66, "neighbours_A": {"Rh": [2.54, 2.56, 2.58, 2.64, 2.65, 2.66, 2.69, 2.69, 2.7, 2.75], "Mg": [2.82]}, "next_atom_beyond_those_A": 3.61, "Voronoi_volume_A3": 14.0, "from_the_nearest_Rh_site_A": 1.25}, "Mg_to_that_A": 2.82, "host_atoms_well_off_their_sites": 6, "over_the_lowest_form_eV": {"r²SCAN": 0.04}}, {"form": "C", "Mg": {"height_A": 0.9, "neighbours_A": {"Rh": [2.75, 2.76, 2.76, 2.76, 2.82, 2.82, 2.82, 2.82, 2.82, 2.83, 2.83, 2.84]}, "next_atom_beyond_those_A": 3.73, "Voronoi_volume_A3": 15.9, "from_the_nearest_Rh_site_A": 0.0, "Bader_charge_e": 1.62}, "Rh_atom_farthest_off_a_site": {"height_A": 0.68, "neighbours_A": {"Rh": [2.51, 2.56, 2.57, 2.66, 2.66, 2.66, 2.67, 2.7, 2.7, 2.75, 2.85]}, "next_atom_beyond_those_A": 3.61, "Voronoi_volume_A3": 13.9, "from_the_nearest_Rh_site_A": 1.25}, "Mg_to_that_A": 4.58, "host_atoms_well_off_their_sites": 6, "over_the_lowest_form_eV": {"r²SCAN": 0.06}}, {"form": "D", "Mg": {"height_A": 0.89, "neighbours_A": {"Rh": [2.44, 2.52, 2.53, 2.57, 2.57, 2.79, 2.82, 2.85, 2.87, 2.87, 3.02]}, "next_atom_beyond_those_A": 3.16, "Voronoi_volume_A3": 14.3, "from_the_nearest_Rh_site_A": 0.73, "Bader_charge_e": 1.6}, "Rh_atom_farthest_off_a_site": {"height_A": 0.53, "neighbours_A": {"Rh": [2.36, 2.45, 2.55, 2.55, 2.58, 2.58, 2.61, 2.63], "Mg": [2.44]}, "next_atom_beyond_those_A": 3.17, "Voronoi_volume_A3": 13.0, "from_the_nearest_Rh_site_A": 1.39}, "Mg_to_that_A": 2.44, "host_atoms_well_off_their_sites": 2, "over_the_lowest_form_eV": {"r²SCAN": 0.67}}, {"form": "E", "Mg": {"height_A": 1.13, "neighbours_A": {"Rh": [2.36, 2.43, 2.46, 2.48, 2.57, 2.58]}, "next_atom_beyond_those_A": 2.87, "Voronoi_volume_A3": 14.1, "from_the_nearest_Rh_site_A": 0.73, "Bader_charge_e": 1.58}, "Rh_atom_farthest_off_a_site": {"height_A": 0.68, "neighbours_A": {"Mg": [2.36], "Rh": [2.43, 2.5, 2.52, 2.52, 2.59, 2.64, 2.64, 2.93, 2.97]}, "next_atom_beyond_those_A": 3.38, "Voronoi_volume_A3": 13.3, "from_the_nearest_Rh_site_A": 1.46}, "Mg_to_that_A": 2.36, "host_atoms_well_off_their_sites": 2, "over_the_lowest_form_eV": {"r²SCAN": 0.76}}, {"form": "F", "Mg": {"height_A": 1.13, "neighbours_A": {"Rh": [2.36, 2.42, 2.46, 2.48, 2.57, 2.58]}, "next_atom_beyond_those_A": 2.88, "Voronoi_volume_A3": 14.1, "from_the_nearest_Rh_site_A": 0.74, "Bader_charge_e": 1.58}, "Rh_atom_farthest_off_a_site": {"height_A": 0.68, "neighbours_A": {"Mg": [2.36], "Rh": [2.43, 2.5, 2.52, 2.52, 2.59, 2.63, 2.64, 2.93, 2.95]}, "next_atom_beyond_those_A": 3.39, "Voronoi_volume_A3": 13.3, "from_the_nearest_Rh_site_A": 1.46}, "Mg_to_that_A": 2.36, "host_atoms_well_off_their_sites": 2, "over_the_lowest_form_eV": {"r²SCAN": 0.76}}, {"form": "G", "Mg": {"height_A": 0.65, "neighbours_A": {"Rh": [2.39, 2.46, 2.47, 2.53, 2.54, 2.6, 2.66, 2.67, 2.72]}, "next_atom_beyond_those_A": 3.0, "Voronoi_volume_A3": 13.3, "from_the_nearest_Rh_site_A": 1.34, "Bader_charge_e": 1.58}, "host_atoms_well_off_their_sites": 2, "over_the_lowest_form_eV": {"r²SCAN": 1.15}}, {"form": "H", "Mg": {"height_A": 0.65, "neighbours_A": {"Rh": [2.39, 2.46, 2.47, 2.54, 2.54, 2.6, 2.66, 2.68, 2.72]}, "next_atom_beyond_those_A": 3.0, "Voronoi_volume_A3": 13.3, "from_the_nearest_Rh_site_A": 1.33, "Bader_charge_e": 1.58}, "host_atoms_well_off_their_sites": 2, "over_the_lowest_form_eV": {"r²SCAN": 1.17}}], "lowest_form_over_the_lowest_state_of_Mg_here_eV": {"r²SCAN": 1.54, "PBEsol": 1.65, "RPBE": 1.38}, "main_hops": [{"hop": 1, "between_forms": ["one that isn't listed", "one that isn't listed"], "atoms_that_move_A": [["Rh", 1.5], ["Rh", 1.31], ["Rh", 1.1]], "Rh_at_the_top": {"height_A": 0.01, "neighbours_A": {"Rh": [2.37, 2.38, 2.42, 2.43, 2.51, 2.51, 2.52, 2.52, 2.93, 2.94]}, "next_atom_beyond_those_A": 3.79, "Voronoi_volume_A3": 12.1, "Bader_charge_e": -0.04}, "top_over_the_lowest_form_eV": {"r²SCAN": 1.08}}, {"hop": 2, "between_forms": ["one that isn't listed", "one that isn't listed"], "atoms_that_move_A": [["Rh", 1.68], ["Rh", 1.42], ["Rh", 1.23], ["Rh", 1.1], ["Mg", 1.09], ["Rh", 1.09], ["Rh", 1.06], ["Rh", 0.82]], "Mg_at_the_top": {"height_A": 0.93, "neighbours_A": {"Rh": [2.59, 2.68, 2.7, 2.71, 2.75, 2.76, 2.79, 2.79, 2.86, 2.88, 2.96, 3.02, 3.11]}, "next_atom_beyond_those_A": 3.74, "Voronoi_volume_A3": 15.3, "Bader_charge_e": 1.61}, "top_over_the_lowest_form_eV": {"r²SCAN": 1.08}}, {"hop": 3, "between_forms": ["one that isn't listed", "one that isn't listed"], "atoms_that_move_A": [["Rh", 1.52], ["Rh", 1.32], ["Rh", 1.1]], "Rh_at_the_top": {"height_A": 0.0, "neighbours_A": {"Rh": [2.37, 2.38, 2.42, 2.43, 2.51, 2.51, 2.51, 2.52, 2.93, 2.95]}, "next_atom_beyond_those_A": 3.8, "Voronoi_volume_A3": 12.1, "Bader_charge_e": -0.04}, "top_over_the_lowest_form_eV": {"r²SCAN": 1.08}}, {"hop": 4, "between_forms": ["one that isn't listed", "one that isn't listed"], "atoms_that_move_A": [["Rh", 1.68], ["Rh", 1.43], ["Rh", 1.23], ["Rh", 1.11], ["Rh", 1.1], ["Mg", 1.09], ["Rh", 1.07], ["Rh", 0.82]], "Mg_at_the_top": {"height_A": 0.93, "neighbours_A": {"Rh": [2.59, 2.68, 2.7, 2.71, 2.76, 2.76, 2.79, 2.79, 2.86, 2.87, 2.96, 3.01, 3.12]}, "next_atom_beyond_those_A": 3.74, "Voronoi_volume_A3": 15.3, "Bader_charge_e": 1.61}, "top_over_the_lowest_form_eV": {"r²SCAN": 1.11}}, {"hop": 5, "between_forms": ["E", "G"], "atoms_that_move_A": [["Mg", 1.52], ["Rh", 1.4], ["Rh", 1.13], ["Rh", 0.92], ["Rh", 0.88]], "Mg_at_the_top": {"height_A": 0.65, "neighbours_A": {"Rh": [2.39, 2.46, 2.47, 2.53, 2.54, 2.6, 2.66, 2.67, 2.72]}, "next_atom_beyond_those_A": 3.0, "Voronoi_volume_A3": 13.2, "Bader_charge_e": 1.58}, "top": "Its higher end, as no barrier was found between the two.", "top_over_its_two_ends_eV": {"r²SCAN": [0.39, 0.0]}, "top_over_the_lowest_form_eV": {"r²SCAN": 1.15}}, {"hop": 6, "between_forms": ["D", "G"], "atoms_that_move_A": [["Rh", 1.01]], "Rh_at_the_top": {"height_A": 1.25, "neighbours_A": {"Rh": [2.38, 2.48, 2.5, 2.52, 2.52, 2.52, 2.7, 2.71, 2.83]}, "next_atom_beyond_those_A": 3.21, "Voronoi_volume_A3": 13.5, "Bader_charge_e": -0.0}, "top": "Its higher end, as no barrier was found between the two.", "top_over_its_two_ends_eV": {"r²SCAN": [0.48, 0.0]}, "top_over_the_lowest_form_eV": {"r²SCAN": 1.15}}, {"hop": 7, "between_forms": ["one that isn't listed", "H"], "atoms_that_move_A": [["Rh", 1.01]], "Rh_at_the_top": {"height_A": 1.25, "neighbours_A": {"Rh": [2.38, 2.48, 2.5, 2.52, 2.52, 2.52, 2.71, 2.71, 2.84]}, "next_atom_beyond_those_A": 3.21, "Voronoi_volume_A3": 13.5, "Bader_charge_e": -0.0}, "top": "Its higher end, as no barrier was found between the two.", "top_over_the_lowest_form_eV": {"r²SCAN": 1.17}}, {"hop": 8, "between_forms": ["F", "H"], "atoms_that_move_A": [["Mg", 1.54], ["Rh", 1.43], ["Rh", 1.15], ["Rh", 0.92], ["Rh", 0.89]], "Mg_at_the_top": {"height_A": 0.65, "neighbours_A": {"Rh": [2.39, 2.46, 2.47, 2.54, 2.54, 2.6, 2.66, 2.68, 2.72]}, "next_atom_beyond_those_A": 2.99, "Voronoi_volume_A3": 13.3, "Bader_charge_e": 1.58}, "top": "Its higher end, as no barrier was found between the two.", "top_over_its_two_ends_eV": {"r²SCAN": [0.4, 0.0]}, "top_over_the_lowest_form_eV": {"r²SCAN": 1.17}}], "lowest_route_along_[310]": {"hops_in_a_repeat": 11, "repeat_A": {"[310]": 6.01, "[-130]": 0.0}, "highest_hop": 8, "migration_barrier_eV": {"r²SCAN": 1.17, "PBEsol": 1.2, "RPBE": 1.14}}, "lowest_route_along_[-130]": {"hops_in_a_repeat": 11, "repeat_A": {"[310]": 0.0, "[-130]": 6.01}, "highest_hop": 6, "migration_barrier_eV": {"r²SCAN": 1.15, "PBEsol": 1.19, "RPBE": 1.13}}}], "result": {"in the perfect crystal": {"carried_in_r²SCAN_by": "Mg in place of Rh, with one Rh vacancy", "activation_energy_eV": {"r²SCAN": 3.59, "PBEsol": 3.92, "RPBE": 3.31}}, "along [310]": {"carried_in_r²SCAN_by": "Mg in place of Rh, with one Rh vacancy", "activation_energy_eV": {"r²SCAN": 2.02, "PBEsol": 2.13, "RPBE": 1.85}}, "along [-130]": {"carried_in_r²SCAN_by": "Mg in place of Rh, with one Rh vacancy", "activation_energy_eV": {"r²SCAN": 2.02, "PBEsol": 2.14, "RPBE": 1.85}}, "segregation_energy_eV_negative_if_bound": {"r²SCAN": -0.42, "PBEsol": -0.49, "RPBE": -0.43}, "easiest_top_over_the_lowest_state_in_the_perfect_crystal_eV": {"r²SCAN": 1.6, "PBEsol": 1.64, "RPBE": 1.41}, "easiest_direction_less_the_perfect_crystal_eV": {"r²SCAN": -1.57, "PBEsol": -1.79, "RPBE": -1.47}, "agreement": "The methods agree on the sign. In r²SCAN, PBEsol and RPBE the activation energy is lower along the boundary. They span 0.32 eV, or 18% of the largest.", "with_the_segregation_energy_counted": {"about": "That difference plus the segregation energy is the change in the activation energy of the flux of Mg, while it's dilute and in equilibrium with the perfect crystal. A strongly bound one soon fills its sites, and then gains less.", "easiest_direction_less_the_perfect_crystal_eV": {"r²SCAN": -1.99, "PBEsol": -2.28, "RPBE": -1.9}, "agreement": "The methods agree on the sign. In r²SCAN, PBEsol and RPBE that flux has a lower activation energy along the boundary. They span 0.38 eV, or 17% of the largest."}, "log10_rates": {"about": "The common logarithm of (kT/h) exp(−E/kT), per second, with that activation energy as E. The prefactor is assumed, and entropies and correlation are left out, so it may be off by a few powers of ten.", "at_100_C": {"easiest direction": {"r²SCAN": -14.4, "PBEsol": -15.9, "RPBE": -12.1, "spread": 3.8}, "perfect crystal": {"r²SCAN": -35.6, "PBEsol": -40.1, "RPBE": -31.8, "spread": 8.3}}, "at_400_C": {"easiest direction": {"r²SCAN": -2.0, "PBEsol": -2.8, "RPBE": -0.7, "spread": 2.1}, "perfect crystal": {"r²SCAN": -13.7, "PBEsol": -16.2, "RPBE": -11.6, "spread": 4.6}}}}, "structures": {"of": "Mg in place of Rh, with one Rh vacancy, at the boundary, relaxed in r²SCAN", "cell_A": [[6.0093, 6.0093, 0.0], [-6.0093, 6.0093, 0.0], [-1.7949, 2.9904, 29.013]], "boundary_at_z_A": 14.51, "symbols": "Rh Rh Rh Rh Rh Rh Rh Rh Rh Rh Rh Rh Rh Rh Rh Rh Rh Rh Rh Rh Rh Rh Rh Rh Rh Rh Rh Rh Rh Rh Rh Rh Rh Rh Rh Rh Rh Rh Rh Rh Rh Rh Rh Rh Rh Rh Rh Rh Rh Rh Rh Rh Rh Rh Rh Rh Rh Rh Rh Rh Rh Rh Rh Rh Rh Rh Rh Rh Rh Rh Rh Rh Rh Rh Rh Rh Rh Rh Rh Rh Rh Rh Rh Rh Rh Rh Rh Rh Rh Rh Rh Rh Rh Rh Rh Rh Rh Rh Rh Rh Rh Rh Rh Rh Rh Rh Rh Rh Rh Rh Rh Rh Rh Rh Rh Rh Rh Rh Rh Rh Rh Rh Rh Rh Rh Rh Rh Rh Rh Rh Rh Rh Rh Rh Rh Rh Rh Rh Rh Rh Rh Rh Rh Rh Rh Rh Rh Rh Mg", "lowest_form_A": [[1.2, 3.61, 0.05], [4.21, 0.6, 1.85], [1.78, 5.39, 2.1], [0.62, 1.82, 2.1], [5.42, 4.19, 2.1], [2.99, 3.03, 2.1], [1.83, 5.38, 28.81], [4.2, 4.18, 28.82], [0.62, 3.02, 28.82], [2.99, 7.82, 28.82], [1.2, 9.62, 0.05], [4.21, 6.61, 1.85], [1.78, 11.4, 2.1], [0.62, 7.83, 2.1], [5.42, 10.2, 2.1], [2.99, 9.04, 2.1], [1.83, 11.4, 28.81], [4.2, 10.19, 28.82], [0.62, 9.03, 28.82], [2.99, 13.83, 28.82], [4.8, 2.4, 3.92], [3.6, 4.83, 3.92], [2.41, 1.2, 3.92], [-0.02, 6.02, 3.92], [1.19, 3.61, 3.96], [5.38, 4.23, 5.84], [0.58, 1.81, 5.84], [2.99, 3.02, 5.84], [4.19, 6.63, 5.84], [1.78, 5.44, 5.84], [4.79, 2.43, 7.74], [-0.03, 6.04, 7.74], [2.39, 1.24, 7.74], [3.57, 4.83, 7.74], [1.17, 3.63, 7.75], [4.18, 6.64, 9.64], [1.77, 5.44, 9.65], [0.58, 1.84, 9.65], [5.37, 4.25, 9.65], [2.96, 3.04, 9.65], [4.72, 2.47, 11.55], [-0.03, 6.06, 11.55], [2.36, 7.24, 11.52], [3.54, 4.82, 11.59], [1.21, 3.64, 11.6], [-0.65, 4.24, 13.36], [0.54, 1.85, 13.38], [4.17, 6.68, 13.33], [1.76, 5.54, 13.54], [4.96, 2.33, 15.46], [1.32, 7.13, 15.64], [3.64, 5.88, 15.61], [0.1, 4.77, 15.64], [-0.54, 6.56, 17.45], [0.67, 2.96, 17.42], [4.23, 4.11, 17.42], [3.08, 7.75, 17.45], [1.88, 5.3, 17.46], [2.45, 3.54, 19.35], [0.04, 4.75, 19.36], [3.66, 5.95, 19.36], [-1.15, 2.35, 19.36], [1.25, 7.15, 19.36], [4.24, 4.16, 21.26], [3.05, 7.76, 21.26], [0.64, 2.97, 21.27], [1.84, 5.36, 21.27], [-0.56, 6.56, 21.27], [-1.18, 2.37, 23.17], [2.43, 3.57, 23.17], [0.03, 4.78, 23.17], [1.23, 7.18, 23.17], [3.64, 5.97, 23.17], [-0.58, 6.58, 25.08], [3.03, 7.78, 25.07], [4.24, 4.18, 25.07], [0.61, 2.98, 25.07], [1.82, 5.39, 25.07], [2.42, 3.59, 26.95], [3.63, 6.0, 26.99], [0.01, 4.8, 26.99], [1.2, 7.19, 26.99], [-1.19, 8.38, 26.99], [4.79, 8.41, 3.92], [3.6, 10.84, 3.92], [2.4, 7.22, 3.92], [-0.02, 12.03, 3.92], [1.2, 9.62, 3.96], [5.38, 10.23, 5.84], [0.58, 7.83, 5.84], [2.99, 9.03, 5.84], [4.19, 12.64, 5.84], [1.79, 11.44, 5.84], [4.78, 8.43, 7.75], [-0.03, 12.04, 7.74], [2.37, 7.25, 7.75], [3.58, 10.84, 7.74], [1.17, 9.65, 7.75], [4.17, 12.65, 9.64], [1.76, 11.46, 9.65], [0.56, 7.85, 9.65], [5.38, 10.26, 9.65], [2.96, 9.06, 9.64], [4.78, 8.45, 11.51], [-0.03, 12.05, 11.55], [2.38, 13.28, 11.58], [3.56, 10.87, 11.55], [1.15, 9.68, 11.56], [2.99, 9.03, 13.34], [-0.73, 10.22, 13.4], [0.53, 7.91, 13.37], [4.17, 12.72, 13.37], [1.77, 11.45, 13.57], [4.86, 8.38, 15.43], [1.25, 13.11, 15.63], [3.64, 11.95, 15.64], [0.07, 10.75, 15.68], [2.43, 9.58, 15.66], [-0.56, 12.57, 17.46], [0.64, 8.94, 17.48], [4.27, 10.15, 17.45], [3.05, 13.8, 17.41], [1.85, 11.37, 17.5], [2.46, 9.55, 19.37], [0.04, 10.77, 19.37], [3.66, 11.97, 19.36], [-1.16, 8.36, 19.36], [1.25, 13.18, 19.36], [4.24, 10.18, 21.26], [3.04, 13.77, 21.26], [0.64, 8.96, 21.26], [1.83, 11.37, 21.26], [-0.56, 12.58, 21.27], [-1.18, 8.38, 23.17], [2.43, 9.58, 23.16], [0.04, 10.78, 23.17], [1.23, 13.19, 23.17], [3.63, 11.98, 23.17], [-0.58, 12.59, 25.08], [3.03, 13.79, 25.07], [4.24, 10.19, 25.08], [0.62, 8.98, 25.07], [1.82, 11.4, 25.07], [2.42, 9.6, 26.96], [3.63, 12.01, 26.99], [0.01, 10.81, 26.99], [1.2, 13.2, 26.99], [-1.19, 14.39, 26.99], [2.6, 3.32, 14.74]], "top_of_the_easiest_route_A": [[1.2, 3.61, 0.05], [4.21, 0.6, 1.85], [1.78, 5.39, 2.1], [0.62, 1.82, 2.1], [5.42, 4.19, 2.1], [2.99, 3.03, 2.1], [1.83, 5.38, 28.81], [4.2, 4.18, 28.82], [0.62, 3.02, 28.82], [2.99, 7.82, 28.82], [1.2, 9.62, 0.05], [4.21, 6.61, 1.85], [1.78, 11.4, 2.1], [0.62, 7.83, 2.1], [5.42, 10.2, 2.1], [2.99, 9.04, 2.1], [1.83, 11.4, 28.81], [4.2, 10.19, 28.82], [0.62, 9.03, 28.82], [2.99, 13.83, 28.82], [4.82, 2.37, 3.92], [3.62, 4.8, 3.92], [2.43, 1.18, 3.92], [0.01, 5.99, 3.92], [1.22, 3.58, 3.96], [5.43, 4.17, 5.84], [0.63, 1.76, 5.84], [3.04, 2.96, 5.84], [4.24, 6.57, 5.84], [1.84, 5.38, 5.84], [4.86, 2.34, 7.74], [0.06, 5.94, 7.75], [2.44, 1.14, 7.75], [3.64, 4.74, 7.74], [1.25, 3.53, 7.75], [4.26, 6.52, 9.65], [1.88, 5.32, 9.65], [0.67, 1.72, 9.66], [5.46, 4.14, 9.65], [3.06, 2.93, 9.66], [4.89, 2.29, 11.47], [0.09, 5.94, 11.5], [2.46, 7.1, 11.57], [3.69, 4.7, 11.6], [1.29, 3.54, 11.57], [2.26, 3.68, 15.63], [-0.6, 4.11, 13.34], [0.67, 1.75, 13.33], [4.35, 6.52, 13.36], [1.81, 5.37, 13.52], [4.63, 2.55, 15.6], [1.05, 7.45, 15.29], [-0.04, 4.99, 15.59], [-0.67, 6.74, 17.42], [0.5, 3.11, 17.46], [4.11, 4.31, 17.48], [2.91, 7.92, 17.43], [1.69, 5.54, 17.48], [2.33, 3.7, 19.36], [-0.09, 4.89, 19.36], [3.53, 6.11, 19.35], [-1.28, 2.5, 19.36], [1.13, 7.31, 19.35], [4.14, 4.28, 21.26], [2.94, 7.88, 21.26], [0.54, 3.08, 21.27], [1.74, 5.48, 21.26], [-0.66, 6.69, 21.27], [-1.25, 2.45, 23.17], [2.36, 3.66, 23.16], [-0.04, 4.86, 23.17], [1.16, 7.27, 23.17], [3.56, 6.06, 23.17], [-0.63, 6.65, 25.07], [2.98, 7.84, 25.07], [4.18, 4.24, 25.07], [0.56, 3.04, 25.08], [1.77, 5.45, 25.07], [2.39, 3.62, 26.96], [3.6, 6.03, 26.99], [-0.02, 4.84, 27.0], [1.18, 7.22, 26.99], [-1.21, 8.41, 26.99], [4.82, 8.38, 3.92], [3.63, 10.81, 3.92], [2.43, 7.19, 3.92], [0.0, 12.0, 3.92], [1.22, 9.6, 3.96], [5.44, 10.18, 5.84], [0.63, 7.76, 5.84], [3.05, 8.97, 5.84], [4.24, 12.58, 5.84], [1.84, 11.39, 5.84], [4.87, 8.36, 7.75], [0.03, 11.96, 7.75], [2.46, 7.17, 7.74], [3.65, 10.76, 7.74], [1.24, 9.56, 7.74], [4.25, 12.53, 9.64], [1.87, 11.34, 9.66], [0.68, 7.73, 9.63], [5.46, 10.14, 9.65], [3.08, 8.94, 9.63], [4.86, 8.33, 11.52], [0.09, 11.89, 11.57], [2.51, 13.11, 11.61], [3.65, 10.75, 11.58], [1.29, 9.52, 11.5], [3.02, 8.83, 13.41], [-2.85, 8.89, 13.41], [-0.18, 9.52, 13.55], [5.07, 12.84, 13.66], [1.81, 11.32, 13.54], [4.76, 8.53, 15.44], [1.12, 13.3, 15.68], [3.47, 12.11, 15.53], [-0.07, 11.01, 15.56], [2.32, 9.74, 15.63], [-0.7, 12.73, 17.47], [0.51, 9.12, 17.42], [4.13, 10.32, 17.43], [2.92, 13.91, 17.48], [1.71, 11.51, 17.47], [2.32, 9.71, 19.37], [-0.09, 10.9, 19.36], [3.54, 12.1, 19.36], [-1.26, 8.49, 19.37], [1.13, 13.31, 19.38], [4.15, 10.29, 21.26], [2.94, 13.89, 21.26], [0.54, 9.09, 21.27], [1.75, 11.48, 21.26], [-0.66, 12.69, 21.27], [-1.25, 8.47, 23.17], [2.36, 9.67, 23.17], [-0.04, 10.87, 23.17], [1.16, 13.28, 23.17], [3.56, 12.06, 23.17], [-0.63, 12.65, 25.07], [2.98, 13.85, 25.07], [4.19, 10.25, 25.08], [0.57, 9.05, 25.08], [1.77, 11.46, 25.08], [2.39, 9.63, 26.95], [3.6, 12.04, 26.99], [-0.02, 10.84, 26.99], [1.18, 13.23, 26.99], [-1.21, 14.42, 26.99], [3.42, 6.11, 15.6]]}, "run_times": ["search for forms and paths on the learned potential PET-MAD, 28 runs (107 to 151 atoms): 3 to 2,742 s each on 8 vCPUs (AMD EPYC, Intel Xeon).", "search for forms and paths on the learned potential PET-MAD, 2 runs (149 to 151 atoms): 5,672 to 7,540 s each on 16 vCPUs (AMD EPYC, Intel Xeon).", "force constants on the learned potential PET-MAD, from which DFT's optimiser starts, 48 runs (149 to 151 atoms): 42 to 474 s each on 8 vCPUs (AMD EPYC, Intel Xeon).", "r²SCAN relaxations of forms, paths and saddles in the DFT code, 53 runs (149 to 151 atoms): 12 to 182 s each on one H100.", "r²SCAN single point, with a search for lower electronic states, in the DFT code, 43 runs (107 to 151 atoms): 33 to 82 s each on one H100.", "PBEsol stresses of the perfect crystal, for its lattice, in the DFT code (1 atoms): 6 s on 16 vCPUs (AMD EPYC).", "PBEsol single point, with a search for lower electronic states, in the DFT code, 12 runs (149 to 151 atoms): 29 to 37 s each on one H100.", "RPBE stresses of the perfect crystal, for its lattice, in the DFT code (1 atoms): 5 s on 16 vCPUs (AMD EPYC).", "RPBE single point, with a search for lower electronic states, in the DFT code, 12 runs (149 to 151 atoms): 28 to 40 s each on one H100.", "r²SCAN single point, with a search for lower electronic states, in the DFT code, 2 runs (108 to 150 atoms): 39 to 83 s each on one H200.", "PBEsol single point, with a search for lower electronic states, in the DFT code (150 atoms): 30 s on one H200.", "RPBE single point, with a search for lower electronic states, in the DFT code (150 atoms): 29 s on one H200.", "r²SCAN relaxations of forms, paths and saddles in the DFT code, 8 runs (107 to 108 atoms): 243 to 603 s each on 8 vCPUs (AMD EPYC, AMD EPYC 9755, Intel Xeon, Intel Xeon 6975P-C).", "PBEsol single point, with a search for lower electronic states, in the DFT code, 5 runs (107 to 108 atoms): 139 to 614 s each on 8 vCPUs (AMD EPYC, AMD EPYC 9755, Intel Xeon Platinum 8488C).", "RPBE single point, with a search for lower electronic states, in the DFT code, 5 runs (107 to 108 atoms): 259 to 906 s each on 8 vCPUs (AMD EPYC, AMD EPYC 9755, Intel Xeon, Intel Xeon 6975P-C)."]}